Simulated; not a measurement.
{"formula": "Mg2Cd3Se5", "space_group": "I-4m2", "property": "point defect", "of": {"defect": "interstitial Se"}, "method": {"name": "r²SCAN+rVV10 supercell at one k-point, searched from several starting structures in PBEsol, corrected for its size, and set against HSE06's band edges", "program": "VASP 6.6.1, with our DFT code for the band edges and the permittivity, and pydefect 0.10.1 for the correction"}, "notes": ["Charges from +2 to −2 were calculated, in a supercell of 50 atoms whose images lie 9.6 Å apart. There, at one mean-value k-point, away from Γ, VASP relaxed 18 defect structures with PBEsol, and then, with r²SCAN+rVV10, the best at each charge that the defect held. A relaxation stops, often at its first step in the second functional, once it is predicted to gain under 4 meV more in the first or 8 meV in the second, and that gain is counted. One that runs out of steps may have up to 50 meV left. The size correction (after Kumagai and Oba) uses a static permittivity of 8.2 to 8.4 by axis.", "The remaining notes are on the crystal's structure and ground state.", "The gap in r²SCAN+rVV10 is typically 20 to 30% too narrow, by our tests."], "caution": "Some of these results are doubtful; see the notes after them.", "values": {"host_band_gap_eV": 2.25, "stable_charges": [2, 1, 0], "transition_levels": [{"charges": "+2/+1", "above_valence_band_eV": 0.08, "below_conduction_band_eV": 2.17}, {"charges": "+1/0", "above_valence_band_eV": 0.46, "below_conduction_band_eV": 1.79}], "formation_energy_with_fermi_level_at_valence_band_top_eV": {"+2": 1.04, "+1": 1.12, "0": 1.58, "-1": 4.31, "-2": 6.65}, "formation_energy_with_fermi_level_in_mid_gap_eV": 1.58, "growth_for_these_energies": {"favours_the_defect": "most", "chemical_potentials_from_elements_at_0_K_eV": {"Se": -0.07}, "in_equilibrium_with": ["the phases into which the crystal would decompose, in its place", "solid MgSe from the Materials Project", "solid MgSe₂ from the Materials Project"]}, "opposite_growth": {"chemical_potentials_from_elements_at_0_K_eV": {"Se": -1.45}, "in_equilibrium_with": ["the phases into which the crystal would decompose, in its place", "elemental Cd", "solid CdSe from the Materials Project"], "adds_to_formation_energy_eV": 1.39}, "unpaired_electrons": {"+2": 0, "+1": 1, "0": 0}, "capture_of_a_carrier": {"charge_before": 1, "captures": "electron", "zero_phonon_line_eV": 1.79, "relaxation_energy_eV": 0.5, "mean_phonon_energy_meV": null, "huang_rhys_factor": null, "classical_barrier_to_nonradiative_capture_eV": null, "emission_peak_if_radiative_eV": 1.29, "emission_width_at_300_K_eV": 0.39}}, "structure": {"cell": {"a": 4.272, "c": 30.034}, "sites": [["Mg", "4e", 0, 0, 0.4008], ["Cd", "2a", 0, 0, 0], ["Cd", "4e", 0, 0, 0.1984], ["Se", "2c", 0, 0.5, 0.25], ["Se", "4f", 0, 0.5, 0.0518], ["Se", "4f", 0, 0.5, 0.6466]], "relaxed_in": "r²SCAN+rVV10", "starting_structure": "a calculated one, made by putting other elements into a structure from the Materials Project or the Crystallography Open Database and relaxing it with the learned potential PET-OMat"}, "ground_state": {"method": "r²SCAN+rVV10", "program": "our DFT code", "energy_above_hull_meV_per_atom": 12, "magnetic_order": "none"}, "notes_on_the_results": {"notes": ["Aligned by the mean electrostatic potential, HSE06's valence-band top lies 0.30 eV below r²SCAN+rVV10's, and its conduction-band bottom 0.19 eV above r²SCAN+rVV10's, whose gap is 1.77 eV with the supercell's settings. Unless it is said below, a deep level stays put while those edges move, so its depth changes by that edge's shift.", "No negative state was found to be stable in the gap (though the crossing (0/−1) lies only 0.48 eV inside the conduction band).", "At a charge of 0, it has 1 Se at 2.41 Å, 2 Cd at 2.60 to 2.92 Å and 1 Mg at 2.67 Å, and one Se atom has moved 1.2 Å away from it. At a charge of +1, with one unpaired electron and 68% of the atoms' spin on two Se, it has 1 Se at 2.34 Å and 1 Cd at 2.64 Å, and one Se atom has moved 0.9 Å away from it. At a charge of +2, it has 3 Se at 2.49 to 2.71 Å and 3 Cd at 2.91 to 2.93 Å.", "At a charge of −2 it or the atoms near it can rearrange, but the best such structure that was found misses being stable by 0.56 eV where it comes nearest: it has 2 Mg at 2.64 Å, 4 Cd at 2.76 to 2.87 Å and 4 Se at 3.17 Å.", "These energies put the crystal 12 meV per atom above its competing phases of other formulas, which is within the functional's error, so it is taken as level with them, which narrows the chemical potentials' range or fixes them. From its element at 0 K, whatever else that would form, it costs 0.07 eV less.", "At a charge of +1 the defect can capture an electron from the conduction-band bottom, which frees 1.79 eV. The atoms then rearrange, by 79.2 amu^½ Å in mass-weighted distance, and give 0.50 eV to phonons, so the emission peaks at 1.29 eV. Of that relaxation, 0.10 eV is the correction for the cell's size, mostly for the ions' polarisation beyond it. The motion and its forces are only those within the cell. An atom moves by 1.5 Å or more, so that distance is too long if a like site lies nearer. By the forces that set off that motion, the phonons' mean energy is 16 meV, and so the Huang–Rhys factor is 30. That makes the band 0.21 eV wide at half its height in the cold, and 0.39 eV at 300 K. The two states' parabolas cross 0.83 eV up, which is the classical barrier to capture without light. Any error in HSE06's gap passes into these energies. One pair of parabolas doesn't describe so long a move, so the phonons' energy, the Huang–Rhys factor and the barrier can't be trusted. In our tests in GaN, this method's emission peaks were 0.15 to 0.9 eV too low.", "That near the valence-band top, and at so high a charge, (+2/+1) may not lie in the gap at all, given the error of the correction for the cell's size.", "The level (+2/+1) lies inside r²SCAN's own valence band, and would leave the gap if it moved with that edge to HSE06's. Each charge's spin was chosen at a k-point that splits degenerate levels, and in PBEsol unless another came close there, so a higher one may be the true one. Only its likeliest places were calculated, so a lower one may have been missed. Only the nearest neighbours are listed, so longer bonds may be left out."], "on_the_method": {"known_error": "This sort of defect wasn't checked systematically, but donors' levels deeper than 0.1 eV were 0.4 eV from measured ones on average, and anion vacancies' 0.6 eV; formation energies were 0.5 eV off for Schottky and Frenkel pairs, nearly all in halides, and a like calculation of neutral oxygen vacancies was 0.8 eV off."}}, "run_times": {"this_property": ["Our DFT code, r²SCAN single point, 2 runs (10 atoms): 13 s (49 k-points) and 19 s (144 k-points) on 4 vCPUs (AMD EPYC).", "Our DFT code, r²SCAN single point with band energies, 2 runs (10 atoms, 49 k-points): 12 s (bands at 3 k-points) and 20 s (bands at 33 k-points) on 4 vCPUs (AMD EPYC).", "Our DFT code, HSE06 single point (10 atoms, 49 k-points): 53 s on 16 vCPUs (AMD EPYC).", "Our DFT code, r²SCAN single point with band energies (10 atoms, 81 k-points, bands at 4 k-points): 10 s on 4 vCPUs (Intel Xeon 6975P-C).", "Our DFT code, r²SCAN DFPT Γ-point phonons, permittivity and Born charges with their ground state (10 atoms, 81 k-points, further k-points of its own for the field's response): 3.2 min on 4 vCPUs (Intel Xeon 6975P-C).", "pydefect, finite-size charge corrections, 19 runs: 2 to 3 s each on 4 vCPUs (AMD EPYC), summing to 41 s.", "Its runs, timed or not, include those on the perfect crystal, and any on an element, but not those behind its hull of competing phases."]}}